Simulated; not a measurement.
{"material": "amorphous SiO₂/largely crystalline HfO₂ with an oxide layer of 75% Rb and 25% Ga", "family": "dipole layers between amorphous silica and largely crystalline hafnia", "design": {"dopant": "Ga", "codopant": "Rb", "share": 75}, "added_cations_1e14_per_cm2": {"Ga": 1.81, "Rb": 5.44}, "method": "Learned potentials made this structure. NEP89 quenched the two films, and PET-MAD relaxed them, and then, with every mass set to 25 u, melted the middle of the stack at 5000 K, held it at 3200 K for 4.5 ps, cooled it to 1400 K in 9 ps and then to 100 K, and relaxed it. r²SCAN at 500 eV (PAW, Γ point, dipole correction) then relaxed it for up to 12 steps, towards 0.12 eV/Å. Atoms tagged 0 stayed where the potentials put them, and those tagged 2 moved as one body. The undoped stacks' and crystalline oxides' values were calculated beforehand in the DFT code, with the same PAW files. A threshold shift is the vacuum step of a blank, which is the same stack with a layer of HfO₂, less this stack's.", "check_against_measurements": "This method missed its check: for six elements, differences between mean shifts were 0.32 V off, where 0.25 was allowed and predicting no change gives 0.44. That supports a large change's direction, and not its size. The other quantities are unchecked. No measured shift was compared for Ga. No measured shift was compared for Rb.", "limits": "There is no silicon channel, gate metal or fixed charge, and the layer was put at the interface by hand. The potentials have no explicit long-range electrostatics. PET-MAD's energies favour large dipoles more than r²SCAN's do, so it probably exaggerates differences between layers. The slab's free faces can set its gap. The melt's height is fixed by an assumed volume for each oxide, which the added thickness mostly repeats.", "note": "This is one small glass. Its step scatters from glass to glass by 0.6 to 1.2 V, depending on the layer, so only the mean of many is a prediction. A state's shares are as the DFT code divides it among the atoms, and another division would give other shares.", "zero_of_the_shifts": "The blank only adds HfO₂ to HfO₂, which should shift nothing, yet its vacuum step lies 0.26 ± 0.05 V from that of the stack with no layer, for an unknown cause. So the zero of these shifts is unsure by about that much, and those from the blank were mostly more negative than the measured ones.", "threshold_shift_of_all_cells_V": {"mean": -1.394, "standard_error": 0.114, "cells": 125, "mean_from_the_stack_with_no_layer": -1.127}, "r2SCAN": {"vacuum_step_hafnia_less_silica_eV": 0.127, "slab_gap_eV": 3.398, "highest_filled_state_shares": {"O": 0.95, "Si": 0.0, "Hf": 0.05, "Ga": 0.0, "Rb": 0.0}, "lowest_empty_state_shares": {"O": 0.61, "Si": 0.25, "Hf": 0.01, "Ga": 0.0, "Rb": 0.12}, "threshold_shift_V": -1.103, "largest_force_left_eV_per_angstrom": 0.085, "dopants": {"Ga": {"effective_coordination_number": 4.58, "oxygen_bond_angstrom": 1.91, "share_of_its_oxygens_on_Si": 0.0, "share_of_its_oxygens_on_Hf": 1.0}, "Rb": {"effective_coordination_number": 6.56, "oxygen_bond_angstrom": 3.038, "share_of_its_oxygens_on_Si": 0.64, "share_of_its_oxygens_on_Hf": 0.45}}, "Si_O_Si_bridges": 45, "oxygens_on_one_Si": 7, "O_O_bonds": 0}, "structure_from_the_learned_potentials": {"cell_angstrom": [10.5, 10.5, 29.0], "elements": "O O O O O O Si O Si Si Si O O O O O Si Si Si O O O O O O Si Si Si O O O Si O O O O Si O O O O Si O O O O Si Si O O Si Si O O Si O O O O O Si Si Si Si O O O Si O O O Si O O Hf O O Hf O Hf O O O Hf O Hf O O O O Hf O Hf Hf Hf Hf O O O O O O Hf O O O Hf O Hf O O O O Hf O O Hf Hf O O O Hf O O Hf O Hf O O O Hf Hf O O O Hf Hf O O O O Hf O O Ga Rb Rb O O Rb O Rb Ga O O Rb O Rb", "tags": "10111001101101000101001001100010000101111001000010001111001111100101010121112212222122111221211121121122211112112222121221122112211122122111222111111111111111", "positions_angstrom": [[7.929, 2.69, 9.653], [5.072, 6.774, 6.322], [5.461, 6.106, 9.856], [8.527, 4.344, 11.737], [1.564, 8.292, 11.582], [7.881, 7.636, 5.984], [1.552, 8.604, 6.327], [6.114, 8.462, 10.681], [4.006, 5.401, 9.719], [4.148, 9.952, 6.159], [8.238, 0.108, 11.45], [2.839, 6.09, 10.747], [2.979, 3.093, 6.229], [3.965, 2.005, 12.294], [3.766, 5.393, 8.051], [9.77, 1.144, 8.416], [4.413, 2.364, 6.46], [5.848, 8.96, 12.228], [8.202, 1.289, 8.82], [4.079, 3.933, 10.429], [1.189, 4.68, 7.81], [5.832, 3.13, 6.152], [1.991, 0.468, 11.757], [2.469, 7.542, 7.191], [9.342, 5.638, 5.263], [1.395, 6.873, 10.906], [3.598, 0.558, 11.654], [9.357, 4.074, 5.71], [6.7, 7.83, 8.176], [0.802, 9.751, 7.19], [0.973, 6.92, 9.386], [0.252, 5.694, 8.671], [4.373, 0.968, 5.612], [9.897, 6.681, 7.671], [2.63, 5.498, 5.728], [8.028, 6.637, 10.358], [3.447, 0.871, 8.613], [8.493, 1.674, 11.925], [0.717, 10.008, 9.862], [6.235, 3.128, 11.715], [0.021, 6.173, 11.661], [7.42, 2.819, 6.432], [1.883, 1.278, 8.43], [1.751, 4.974, 19.468], [0.444, 3.66, 5.622], [4.423, 2.023, 8.049], [1.805, 4.212, 6.354], [0.62, 0.262, 8.43], [7.075, 10.067, 12.435], [3.784, 10.035, 7.752], [9.432, 7.019, 6.131], [6.34, 7.835, 6.598], [4.426, 9.814, 12.269], [9.854, 4.803, 9.639], [6.594, 7.269, 9.727], [0.517, 9.969, 19.022], [8.34, 2.939, 5.024], [7.462, 1.465, 7.365], [5.875, 7.851, 13.326], [3.95, 0.609, 10.092], [4.647, 3.48, 11.957], [9.147, 5.576, 10.888], [2.034, 3.756, 18.484], [3.541, 6.37, 6.776], [8.438, 3.956, 7.108], [7.772, 0.131, 9.861], [2.795, 9.296, 5.454], [7.747, 2.971, 11.247], [5.598, 9.187, 6.034], [9.552, 9.716, 11.602], [0.24, 7.899, 5.587], [0.768, 9.787, 11.594], [7.817, 3.049, 21.958], [5.146, 0.683, 17.631], [0.438, 6.316, 20.099], [10.25, 6.502, 18.155], [7.816, 10.05, 21.959], [3.978, 1.295, 22.455], [2.694, 8.203, 16.99], [1.313, 6.544, 23.55], [7.86, 1.297, 23.915], [10.345, 6.546, 22.156], [10.344, 3.046, 22.158], [8.301, 2.727, 19.486], [2.608, 4.795, 23.926], [1.313, 3.044, 23.551], [9.573, 8.156, 20.349], [4.659, 6.523, 18.343], [9.274, 1.259, 20.439], [7.86, 4.797, 23.913], [6.568, 3.044, 23.545], [1.695, 7.695, 19.395], [9.23, 4.795, 22.443], [2.097, 0.618, 19.168], [5.049, 3.148, 19.655], [8.965, 9.931, 19.539], [0.167, 1.295, 23.971], [1.366, 3.761, 17.0], [0.666, 9.793, 13.303], [5.421, 1.294, 23.976], [6.772, 4.199, 19.03], [9.024, 8.95, 17.639], [1.314, 10.044, 23.551], [0.166, 4.796, 23.972], [2.567, 6.548, 21.969], [7.038, 9.507, 19.07], [0.043, 2.184, 17.186], [9.34, 4.837, 20.173], [5.373, 10.432, 19.511], [10.343, 10.044, 22.16], [3.232, 10.368, 15.018], [3.936, 1.365, 20.246], [5.091, 10.045, 22.163], [6.567, 6.544, 23.544], [2.608, 1.298, 23.927], [5.42, 8.294, 23.976], [5.684, 6.498, 20.013], [9.23, 1.295, 22.443], [0.446, 8.787, 15.771], [2.565, 3.049, 21.968], [7.818, 6.548, 21.958], [8.475, 5.51, 18.127], [3.608, 3.349, 18.304], [2.608, 8.297, 23.925], [3.98, 8.294, 22.453], [7.352, 6.928, 19.061], [0.519, 8.344, 17.69], [5.42, 4.794, 23.976], [7.86, 8.296, 23.913], [8.944, 1.234, 18.094], [4.111, 9.722, 16.675], [1.195, 10.415, 15.045], [0.166, 8.293, 23.973], [5.091, 3.044, 22.163], [6.531, 1.692, 19.776], [6.567, 10.043, 23.545], [9.231, 8.294, 22.443], [10.435, 1.461, 15.366], [3.54, 9.716, 18.75], [4.699, 8.258, 20.328], [5.092, 6.544, 22.162], [3.978, 4.794, 22.455], [2.565, 10.051, 21.969], [4.547, 4.859, 20.456], [7.3, 8.129, 17.536], [3.11, 7.566, 13.773], [5.561, 5.967, 15.288], [4.317, 4.449, 13.144], [9.104, 3.636, 17.708], [8.907, 7.83, 13.954], [1.202, 2.432, 19.113], [7.573, 0.549, 15.743], [3.379, 7.731, 18.74], [1.808, 0.774, 17.179], [7.871, 6.527, 16.558], [3.474, 2.81, 15.334], [5.823, 8.709, 16.538], [1.136, 2.915, 10.819]]}, "structure_after_r2SCAN": {"cell_angstrom": [10.5, 10.5, 29.0], "elements": "O O O O O O Si O Si Si Si O O O O O Si Si Si O O O O O O Si Si Si O O O Si O O O O Si O O O O Si O O O O Si Si O O Si Si O O Si O O O O O Si Si Si Si O O O Si O O O Si O O Hf O O Hf O Hf O O O Hf O Hf O O O O Hf O Hf Hf Hf Hf O O O O O O Hf O O O Hf O Hf O O O O Hf O O Hf Hf O O O Hf O O Hf O Hf O O O Hf Hf O O O Hf Hf O O O O Hf O O Ga Rb Rb O O Rb O Rb Ga O O Rb O Rb", "tags": "10111001101101000101001001100010000101111001000010001111001111100101010121112212222122111221211121121122211112112222121221122112211122122111222111111111111111", "positions_angstrom": [[7.905, 2.697, 9.631], [5.072, 6.774, 6.322], [5.448, 6.15, 9.862], [8.512, 4.367, 11.712], [1.634, 8.287, 11.518], [7.881, 7.636, 5.984], [1.552, 8.604, 6.327], [6.145, 8.503, 10.67], [4.022, 5.399, 9.72], [4.148, 9.952, 6.159], [8.303, 0.134, 11.458], [2.828, 6.04, 10.734], [2.979, 3.093, 6.229], [3.956, 2.025, 12.275], [3.766, 5.393, 8.051], [9.77, 1.144, 8.416], [4.413, 2.364, 6.46], [5.903, 8.993, 12.226], [8.202, 1.289, 8.82], [4.144, 3.929, 10.408], [1.189, 4.68, 7.81], [5.832, 3.13, 6.152], [2.026, 0.477, 11.698], [2.469, 7.542, 7.191], [9.342, 5.638, 5.263], [1.408, 6.866, 10.886], [3.632, 0.567, 11.638], [9.357, 4.074, 5.71], [6.7, 7.83, 8.176], [0.802, 9.751, 7.19], [0.99, 6.912, 9.366], [0.252, 5.694, 8.671], [4.373, 0.968, 5.612], [9.897, 6.681, 7.671], [2.63, 5.498, 5.728], [8.029, 6.651, 10.333], [3.447, 0.871, 8.613], [8.561, 1.71, 11.892], [0.722, 9.987, 9.848], [6.258, 3.074, 11.727], [0.016, 6.198, 11.634], [7.42, 2.819, 6.432], [1.883, 1.278, 8.43], [1.816, 4.705, 19.531], [0.444, 3.66, 5.622], [4.423, 2.023, 8.049], [1.805, 4.212, 6.354], [0.62, 0.262, 8.43], [7.13, 10.095, 12.427], [3.784, 10.035, 7.752], [9.432, 7.019, 6.131], [6.34, 7.835, 6.598], [4.486, 9.85, 12.262], [9.853, 4.804, 9.633], [6.595, 7.293, 9.733], [0.625, 9.704, 19.011], [8.34, 2.939, 5.024], [7.462, 1.465, 7.365], [5.943, 7.865, 13.306], [3.995, 0.61, 10.076], [4.681, 3.477, 11.946], [9.143, 5.596, 10.871], [2.093, 3.508, 18.528], [3.541, 6.37, 6.776], [8.438, 3.956, 7.108], [7.817, 0.13, 9.873], [2.795, 9.296, 5.454], [7.762, 2.977, 11.229], [5.598, 9.187, 6.034], [9.628, 9.776, 11.651], [0.24, 7.899, 5.587], [0.832, 9.776, 11.605], [7.916, 2.768, 21.966], [5.199, 0.472, 17.687], [0.49, 6.071, 20.096], [10.299, 6.242, 18.143], [7.915, 9.769, 21.967], [4.077, 1.014, 22.464], [2.815, 7.985, 16.943], [1.412, 6.263, 23.559], [7.96, 1.016, 23.924], [10.444, 6.265, 22.165], [10.443, 2.765, 22.167], [8.366, 2.478, 19.538], [2.707, 4.514, 23.935], [1.412, 2.763, 23.559], [9.68, 7.894, 20.345], [4.733, 6.25, 18.327], [9.367, 1.001, 20.449], [7.959, 4.515, 23.922], [6.667, 2.762, 23.553], [1.776, 7.404, 19.339], [9.329, 4.514, 22.451], [2.195, 0.367, 19.171], [5.118, 2.858, 19.676], [9.078, 9.685, 19.548], [0.266, 1.013, 23.979], [1.41, 3.561, 17.049], [0.827, 9.723, 13.308], [5.52, 1.012, 23.984], [6.817, 3.941, 19.062], [9.121, 8.701, 17.639], [1.413, 9.762, 23.559], [0.265, 4.514, 23.981], [2.666, 6.267, 21.977], [7.138, 9.274, 19.054], [0.096, 1.968, 17.217], [9.406, 4.562, 20.166], [5.459, 10.139, 19.575], [10.442, 9.763, 22.168], [3.34, 10.206, 15.03], [4.01, 1.085, 20.264], [5.19, 9.763, 22.172], [6.666, 6.262, 23.552], [2.707, 1.017, 23.936], [5.519, 8.012, 23.984], [5.742, 6.194, 20.006], [9.33, 1.014, 22.452], [0.541, 8.57, 15.755], [2.664, 2.768, 21.976], [7.917, 6.267, 21.966], [8.524, 5.256, 18.123], [3.655, 3.071, 18.328], [2.707, 8.016, 23.933], [4.079, 8.013, 22.462], [7.414, 6.671, 19.077], [0.594, 8.079, 17.675], [5.519, 4.513, 23.984], [7.959, 8.015, 23.921], [9.046, 0.976, 18.127], [4.207, 9.525, 16.685], [1.3, 10.231, 15.111], [0.265, 8.012, 23.981], [5.19, 2.763, 22.172], [6.612, 1.411, 19.832], [6.666, 9.762, 23.554], [9.33, 8.013, 22.451], [10.506, 1.261, 15.394], [3.628, 9.451, 18.76], [4.81, 7.988, 20.32], [5.191, 6.262, 22.17], [4.077, 4.513, 22.463], [2.664, 9.769, 21.977], [4.596, 4.568, 20.456], [7.383, 7.894, 17.579], [3.179, 7.486, 13.73], [5.572, 5.902, 15.334], [4.369, 4.461, 13.122], [9.11, 3.374, 17.692], [8.884, 7.773, 14.095], [1.262, 2.169, 19.123], [7.565, 0.418, 15.887], [3.462, 7.477, 18.695], [1.892, 0.538, 17.177], [7.918, 6.293, 16.564], [3.582, 2.676, 15.417], [5.922, 8.514, 16.566], [1.166, 2.987, 11.047]]}, "run_times": ["melt and quench of 2 cells with the learned potential PET-MAD, 64 runs (158 atoms): 2,617 to 5,335 s each on 4 vCPUs (AMD EPYC, Intel Xeon).", "r²SCAN relaxation, 125 runs (158 atoms): 124 to 1,173 s each on 16 vCPUs (AMD EPYC, Intel Xeon).", "HSE06 single point, 4 runs (158 atoms): 615 to 832 s each on 16 vCPUs (Intel Xeon)."]}